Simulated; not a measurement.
{"formula": "La2HfN2Te2", "space_group": "I4/mmm", "property": "dielectric response", "method": {"name": "r²SCAN perturbation theory, at 0 K", "program": "dft", "known_error": "In our tests against measurements, in r²SCAN, electronic permittivities over 5, in transition metals' compounds, were typically 16% too high (12 crystals)."}, "notes": ["In our tests on crystals that have gaps under 1.5 eV and no Pb or Bi, the electronic permittivity was up to 40% off.", "The indices and the reflectance, at normal incidence, hold well below the gap and above the vibrations, and the polarisability is by Clausius and Mossotti's relation. A single permittivity is a mean over directions, and the single index and the reflectance follow from the mean electronic permittivity. The principal indices are listed lowest first, and the birefringence is their spread.", "Tensors have x along a and y in the plane of a and b, and a Born tensor is that of the atom at its site's listed position, with a row for each direction of the field.", "The listed frequencies are harmonic, at Γ and transverse, with each degenerate set given once. Stability away from Γ wasn't calculated.", "The values leave out spin–orbit coupling.", "The remaining notes are on the crystal's structure and ground state.", "With spin–orbit coupling a gap in r²SCAN is usually too narrow, so it needn't be nearer the real one than the gap without."], "caution": "Some of these results are doubtful; see the notes after them.", "values": {"static_permittivity": null, "electronic_permittivity": 10.1, "ionic_permittivity": null, "refractive_index": 3.17, "principal_refractive_indices": [3.163, 3.163, 3.186], "birefringence": 0.023, "reflectance_below_the_gap": 0.271, "electronic_polarisability_Å3_per_formula_unit": 28.7, "static_permittivity_tensor": null, "electronic_permittivity_tensor": [[10.0, 0, 0], [0, 10.0, 0], [0, 0, 10.1]], "born_charges_e": [{"site": "La", "mean": 4.14, "tensor": [[4.28, 0, 0], [0, 4.28, 0], [0, 0, 3.85]]}, {"site": "Hf", "mean": 6.21, "tensor": [[6.82, 0, 0], [0, 6.82, 0], [0, 0, 4.98]]}, {"site": "N", "mean": -4.72, "tensor": [[-4.2, 0, 0], [0, -6.48, 0], [0, 0, -3.48]]}, {"site": "Te", "mean": -2.52, "tensor": [[-2.35, 0, 0], [0, -2.35, 0], [0, 0, -2.86]]}], "infrared_active_frequencies_cm-1": [35, 87, 100, 120, 146, 345, 504], "permittivity_that_each_adds": null, "other_optical_frequencies_cm-1": [65, 123, 125, 143, 163], "highest_polar_longitudinal_frequency_cm-1": 564}, "structure": {"cell": {"a": 4.319, "c": 17.189}, "sites": [["La", "4e", 0, 0, 0.3997], ["Hf", "2a", 0, 0, 0], ["N", "4c", 0, 0.5, 0], ["Te", "4e", 0, 0, 0.1747]], "relaxed_in": "r²SCAN", "starting_structure": "a calculated one from the Alexandria database"}, "ground_state": {"method": "r²SCAN", "program": "dft", "energy_above_hull_meV_per_atom": 73, "magnetic_order": "none"}, "notes_on_the_results": {"notes": ["The least direct gap is only 0.93 eV in r²SCAN, whose gaps are usually too narrow, so the electronic permittivity and the figures that grow with it may be too large. In our tests r²SCAN's ε∞ was 7% above measurement in GaAs, but 29% in Cu₂O, whose band edge has d states.", "The static permittivity is too unsure to count as a result. A polar vibration, at 35 cm⁻¹, is too near zero to tell whether the crystal would distort, since for such a vibration a real frequency under 39 cm⁻¹ can't be told from an imaginary one. As calculated, the static permittivity would be 771 in the plane of a and b and 31.3 along c, with a mean of 524. The polar vibrations' mean frequency, weighted by what each adds and taken over inverse squares, is only roughly 36 cm⁻¹.", "The lowest optical vibration's kinetic energy is 90% N, and the highest one's 99% N.", "The structure's symmetry forbids piezoelectricity.", "The remaining notes are on the crystal's structure and ground state.", "Without spin–orbit coupling, a narrow gap in r²SCAN of a compound of Sb, Te, Hg or Tl can be too wide as well as too narrow."]}, "run_times": {"this_property": ["r²SCAN DFPT Γ-point phonons, permittivity and Born charges with their ground state (7 atoms, 147 k-points, further k-points of its own for the field's response): 23 s on 16 vCPUs (AMD EPYC).", "r²SCAN DFPT Γ-point phonons with their ground state (7 atoms, 512 k-points): 59 s on 16 vCPUs (Intel Xeon).", "Together these used 22 vCPU-minutes."]}}